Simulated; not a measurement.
{"formula": "NiTaO4", "space_group": "P2/c", "property": "band gap and magnetic moments under pressure", "method": {"name": "r²SCAN+U (U = 2.4 eV on Ni), from cells of slightly less and more volume with the shape and atoms relaxed, at 0 K", "program": "dft", "known_error": "In our tests of r²SCAN on nine mostly stiff crystals without moments, the gap's dE/d ln V was on average 1.0 eV from the measured one and its dE/dP 7 meV per GPa, though a soft crystal's error per GPa can be many times that, and those tests say nothing of a magnet's slopes."}, "notes": ["The slopes leave out spin–orbit coupling, which can change them.", "The remaining notes are on the crystal's structure and ground state.", "In our tests on oxides, the gap in r²SCAN with a U missed measured ones by 0.5 eV on average, and was about as often too wide as too narrow.", "r²SCAN+U can choose the wrong magnetic order, or give one to a crystal that really has none."], "caution": "The crystal's structure or ground state is in some doubt; see the notes after the results.", "structure": {"cell": {"a": 4.524, "b": 5.446, "c": 5.067, "beta": 93.75}, "sites": [["Ni", "2e", 0, 0.1481, 0.25], ["Ta", "2f", 0.5, 0.6829, 0.25], ["O", "4g", 0.231, 0.1034, 0.909], ["O", "4g", 0.2692, 0.3862, 0.4137]], "relaxed_in": "r²SCAN+U (U = 2.4 eV on Ni)", "starting_structure": "a calculated one from the Open Quantum Materials Database"}, "values": {"gap_slope_with_pressure_meV_per_GPa": 18.7, "gap_slope_with_log_volume_eV": -3.49, "least_direct_gap_slope_with_log_volume_eV": -3.57, "log_moment_slope_with_log_volume": 2.33, "hydrostatic_bulk_modulus_GPa": 187}, "ground_state": {"method": "r²SCAN+U", "program": "dft", "energy_above_hull_meV_per_atom": 100, "band_gap_eV": 0.21, "band_gap_with_spin_orbit_eV": 0.22, "magnetic_order": "ferromagnetic"}, "notes_on_the_results": {"notes": ["With 1% less and more volume (steps of 0.01 in ln V), and the shape and atoms relaxed, in the same magnetic order, the pressure changes by +1.92 and −1.82 GPa, which is a bulk modulus of 187 GPa. Each 1% of volume changes a by 0.29%, b by 0.34% and c by 0.36%, and the angles too.", "The r²SCAN+U gap changes by +35 meV when squeezed and by −35 meV when stretched, so dE/d ln V is −3.49 eV and dE/dP is 18.7 meV per GPa.", "The least direct gap changes by +34 meV when squeezed and by −37 meV when stretched, so its dE/d ln V is −3.57 eV and its dE/dP is 19.1 meV per GPa.", "The integral of the spin density's size, which is 0.25 μB per atom, changes by −2.22% when squeezed and by +2.44% when stretched, so d ln m/d ln V is 2.33. The net moment doesn't change.", "The remaining notes are on the crystal's structure and ground state.", "Another structure of this formula, one built by analogy with a form of FeTaO₄, in space group I4_1md, lies 10 meV per atom below the crystal."]}, "run_times": {"this_property": ["r²SCAN+U relaxation in a fixed cell, 7 runs (12 atoms, 320 k-points, spin-polarised): from 15 s (1 step) to 37 s (5 steps) on 16 vCPUs (AMD EPYC), summing to 3.1 min.", "r²SCAN+U single point with band energies, 3 runs (12 atoms, 320 k-points, spin-polarised): from 17 s (bands at 282 k-points) to 21 s (bands at 285 k-points) on 16 vCPUs (AMD EPYC), summing to 56 s.", "Together these used 64 vCPU-minutes."]}}